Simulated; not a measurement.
{"material": "amorphous Si₀.₇Hf₀.₃O₁.₇₁N₀.₁₉ on GaN", "family": "amorphous insulators on GaN and silicon carbide", "design": {"channel": "GaN", "host": "Si", "guest": "Hf", "share": 0.3, "nitrogen": 0.1}, "what": "one periodic stack of amorphous Si₀.₇Hf₀.₃O₁.₇₁N₀.₁₉ and GaN(0001), with two interfaces", "formula": "Ga120Hf12H18N128O77Si28", "method": "Quenched from the melt with the learned potential PET-MAD, and partly relaxed in r²SCAN with the channel's inner planes held. The barriers use this stack's line-up, HSE06 edges for the channel, and dielectric-dependent PBE0 edges for the vibrating glass. The channel is two mirrored halves, whose backs are capped with hydrogen and face each other across a gap.", "check_against_measurements": {"summary": "Barriers for holes were compared with 18 photoemission values from three groups, mostly of simple oxides on GaN. A change of insulator within one group's values was 0.63 eV off, against 1.03 eV for predicting no change, but among the metal oxides alone it was hardly better than predicting no change. Barriers for electrons failed the same check (1.6 eV off, no better than no change), and oxynitrides, the interface's own dipole and the other properties are unchecked.", "properties": {"barrier for holes": {"bar": "missed, with an error in a change of 0.63 eV, where 0.5 was allowed and predicting no change gives 1.03", "least_change_taken_as_resolved": "0.65 eV"}}, "failed": {"barrier for electrons": "an error in a change of 1.63 eV, against a bar of 0.50 and 1.60 for predicting no change"}}, "known_limit": "Against 12 measured cases on GaN and SiC, ten of this method's conduction edges were within about 0.8 eV, as often high as low. MgO's was about 3 eV too low, and that of an oxide of Al and Ti 1.5 eV too high. So a change in the barrier for electrons between insulators was no better than predicting none.", "caveats": ["By our own rule, a cell is partly crystallised if its cations' strongest Bragg peak is over half a perfect crystal's. Glassy ones have 0.15 to 0.4 of it, and some lie between.", "The hybrid's gaps of these glasses can miss those of real films by about 2 eV either way. Silica's is 9.9 eV against a measured 8.9 (Afanas'ev and Stesmans, 2000), and MgO's barriers on GaN are 2.3 eV for holes and 0.1 for electrons, against a measured 1.2 and 2.8 (Supardan and colleagues, 2019)."], "against_photoemission": "This very pair wasn't compared. In the check's SiO₂ on GaN, the barrier for holes is within 0.1 eV of the median of 2 series of measurements (whose values span 1.2 eV). Nitrogen moves the valence edge, and this design may miss by another amount.", "quench_ps": 13.8, "partly_crystallised": false, "strongest_bragg_peak_of_the_cations": 0.221, "barriers_ev": {"electrons": 3.227, "holes": 1.214}, "r2scan_gap_at_one_k_point_ev": 0.771, "largest_force_left_ev_angstrom": 0.079, "structure_from_learned_potential": {"lattice_angstrom": [[9.567, 5.524, 0.0], [-9.567, 5.524, 0.0], [0.0, 0.0, 46.799]], "sites_fractional": [["Ga", 0.9981, 0.504, 0.6014], ["Ga", 0.1598, 0.8376, 0.6015], ["Ga", 0.9921, 0.9945, 0.5968], ["Ga", 0.1657, 0.3312, 0.5984], ["Ga", 0.3345, 0.6751, 0.6009], ["Ga", 0.334, 0.1702, 0.5999], ["Ga", 0.5018, 0.499, 0.6006], ["Ga", 0.6671, 0.8311, 0.5963], ["Ga", 0.503, 0.0032, 0.5944], ["Ga", 0.6655, 0.3262, 0.6042], ["Ga", 0.8303, 0.663, 0.5995], ["Ga", 0.8377, 0.1698, 0.5971], ["N", 0.1664, 0.6724, 0.5872], ["N", 0.3337, 0.0018, 0.5874], ["N", 0.1649, 0.1624, 0.5851], ["N", 0.3356, 0.5052, 0.5878], ["N", 0.4996, 0.8354, 0.5851], ["N", 0.5029, 0.3335, 0.5868], ["N", 0.6646, 0.6626, 0.5841], ["N", 0.829, 0.0002, 0.5839], ["N", 0.6673, 0.1675, 0.5847], ["N", 0.8284, 0.4923, 0.587], ["N", 0.9952, 0.828, 0.5843], ["N", 0.0052, 0.3415, 0.5855], ["Ga", 0.166, 0.6673, 0.5451], ["Ga", 0.3317, 0.9999, 0.5441], ["Ga", 0.1667, 0.1661, 0.5437], ["Ga", 0.3347, 0.5013, 0.5449], ["Ga", 0.4995, 0.8325, 0.5432], ["Ga", 0.5017, 0.334, 0.5449], ["Ga", 0.6666, 0.665, 0.5434], ["Ga", 0.8329, 0.0001, 0.5429], ["Ga", 0.6675, 0.1685, 0.5433], ["Ga", 0.8324, 0.4983, 0.5451], ["Ga", 0.9992, 0.8317, 0.5436], ["Ga", 0.0014, 0.3358, 0.544], ["N", 0.0, 0.5, 0.5304], ["N", 0.1667, 0.8333, 0.5304], ["N", 0.0, 0.0, 0.5304], ["N", 0.1667, 0.3333, 0.5304], ["N", 0.3333, 0.6667, 0.5304], ["N", 0.3333, 0.1667, 0.5304], ["N", 0.5, 0.5, 0.5304], ["N", 0.6667, 0.8333, 0.5304], ["N", 0.5, 0.0, 0.5304], ["N", 0.6667, 0.3333, 0.5304], ["N", 0.8333, 0.6667, 0.5304], ["N", 0.8333, 0.1667, 0.5304], ["Ga", 0.0, 0.5, 0.4885], ["Ga", 0.1667, 0.8333, 0.4885], ["Ga", 0.0, 0.0, 0.4885], ["Ga", 0.1667, 0.3333, 0.4885], ["Ga", 0.3333, 0.6667, 0.4885], ["Ga", 0.3333, 0.1667, 0.4885], ["Ga", 0.5, 0.5, 0.4885], ["Ga", 0.6667, 0.8333, 0.4885], ["Ga", 0.5, 0.0, 0.4885], ["Ga", 0.6667, 0.3333, 0.4885], ["Ga", 0.8333, 0.6667, 0.4885], ["Ga", 0.8333, 0.1667, 0.4885], ["N", 0.1667, 0.6667, 0.4749], ["N", 0.3333, 1.0, 0.4749], ["N", 0.1667, 0.1667, 0.4749], ["N", 0.3333, 0.5, 0.4749], ["N", 0.5, 0.8333, 0.4749], ["N", 0.5, 0.3333, 0.4749], ["N", 0.6667, 0.6667, 0.4749], ["N", 0.8333, 1.0, 0.4749], ["N", 0.6667, 0.1667, 0.4749], ["N", 0.8333, 0.5, 0.4749], ["N", 0.0, 0.8333, 0.4749], ["N", 1.0, 0.3333, 0.4749], ["Ga", 0.1667, 0.6667, 0.433], ["Ga", 0.3333, 1.0, 0.433], ["Ga", 0.1667, 0.1667, 0.433], ["Ga", 0.3333, 0.5, 0.433], ["Ga", 0.5, 0.8333, 0.433], ["Ga", 0.5, 0.3333, 0.433], ["Ga", 0.6667, 0.6667, 0.433], ["Ga", 0.8333, 1.0, 0.433], ["Ga", 0.6667, 0.1667, 0.433], ["Ga", 0.8333, 0.5, 0.433], ["Ga", 0.0, 0.8333, 0.433], ["Ga", 1.0, 0.3333, 0.433], ["N", 0.0, 0.5, 0.4194], ["N", 0.1667, 0.8333, 0.4194], ["N", 0.0, 0.0, 0.4194], ["N", 0.1667, 0.3333, 0.4194], ["N", 0.3333, 0.6667, 0.4194], ["N", 0.3333, 0.1667, 0.4194], ["N", 0.5, 0.5, 0.4194], ["N", 0.6667, 0.8333, 0.4194], ["N", 0.5, 0.0, 0.4194], ["N", 0.6667, 0.3333, 0.4194], ["N", 0.8333, 0.6667, 0.4194], ["N", 0.8333, 0.1667, 0.4194], ["Ga", 0.0, 0.5, 0.3775], ["Ga", 0.1667, 0.8333, 0.3775], ["Ga", 0.0, 0.0, 0.3775], ["Ga", 0.1667, 0.3333, 0.3775], ["Ga", 0.3333, 0.6667, 0.3775], ["Ga", 0.3333, 0.1667, 0.3775], ["Ga", 0.5, 0.5, 0.3775], ["Ga", 0.6667, 0.8333, 0.3775], ["Ga", 0.5, 0.0, 0.3775], ["Ga", 0.6667, 0.3333, 0.3775], ["Ga", 0.8333, 0.6667, 0.3775], ["Ga", 0.8333, 0.1667, 0.3775], ["N", 0.1667, 0.6667, 0.3639], ["N", 0.3333, 1.0, 0.3639], ["N", 0.1667, 0.1667, 0.3639], ["N", 0.3333, 0.5, 0.3639], ["N", 0.5, 0.8333, 0.3639], ["N", 0.5, 0.3333, 0.3639], ["N", 0.6667, 0.6667, 0.3639], ["N", 0.8333, 1.0, 0.3639], ["N", 0.6667, 0.1667, 0.3639], ["N", 0.8333, 0.5, 0.3639], ["N", 0.0, 0.8333, 0.3639], ["N", 1.0, 0.3333, 0.3639], ["H", 0.3333, 1.0, 0.3421], ["H", 0.1667, 0.1667, 0.3421], ["H", 0.3333, 0.5, 0.3421], ["H", 0.5, 0.8333, 0.3421], ["H", 0.6667, 0.6667, 0.3421], ["H", 0.6667, 0.1667, 0.3421], ["H", 0.8333, 0.5, 0.3421], ["H", 0.0, 0.8333, 0.3421], ["H", 1.0, 0.3333, 0.3421], ["Ga", 0.0216, 0.5194, 0.9991], ["Ga", 0.1734, 0.8396, 0.0012], ["Ga", 0.0006, 0.9998, 0.9997], ["Ga", 0.1634, 0.3276, 0.0039], ["Ga", 0.3323, 0.6578, 0.9987], ["Ga", 0.3348, 0.17, 0.0008], ["Ga", 0.4914, 0.5076, 0.002], ["Ga", 0.6698, 0.8213, 0.998], ["Ga", 0.5004, 0.0051, 0.0001], ["Ga", 0.6709, 0.3546, 0.9981], ["Ga", 0.8279, 0.679, 0.9986], ["Ga", 0.8306, 0.1701, 0.007], ["N", 0.1784, 0.6784, 0.016], ["N", 0.3372, 0.0065, 0.0146], ["N", 0.1639, 0.1633, 0.0152], ["N", 0.3213, 0.4935, 0.0166], ["N", 0.5044, 0.8349, 0.0107], ["N", 0.4998, 0.3406, 0.0132], ["N", 0.6612, 0.6602, 0.0165], ["N", 0.831, 0.0014, 0.0127], ["N", 0.6677, 0.1801, 0.0126], ["N", 0.8471, 0.5146, 0.011], ["N", 0.0021, 0.8357, 0.0131], ["N", 0.9988, 0.339, 0.0131], ["Ga", 0.1687, 0.6683, 0.0563], ["Ga", 0.3333, 0.0005, 0.0558], ["Ga", 0.1665, 0.1655, 0.0562], ["Ga", 0.3328, 0.5004, 0.057], ["Ga", 0.5003, 0.8326, 0.054], ["Ga", 0.5, 0.3345, 0.0552], ["Ga", 0.6664, 0.6658, 0.0567], ["Ga", 0.8329, 0.9979, 0.0557], ["Ga", 0.6648, 0.1686, 0.0558], ["Ga", 0.836, 0.5028, 0.0541], ["Ga", 0.0003, 0.833, 0.0551], ["Ga", 0.0014, 0.3362, 0.0563], ["N", 0.0, 0.5, 0.0692], ["N", 0.1667, 0.8333, 0.0692], ["N", 0.0, 0.0, 0.0692], ["N", 0.1667, 0.3333, 0.0692], ["N", 0.3333, 0.6667, 0.0692], ["N", 0.3333, 0.1667, 0.0692], ["N", 0.5, 0.5, 0.0692], ["N", 0.6667, 0.8333, 0.0692], ["N", 0.5, 0.0, 0.0692], ["N", 0.6667, 0.3333, 0.0692], ["N", 0.8333, 0.6667, 0.0692], ["N", 0.8333, 0.1667, 0.0692], ["Ga", 0.0, 0.5, 0.111], ["Ga", 0.1667, 0.8333, 0.111], ["Ga", 0.0, 0.0, 0.111], ["Ga", 0.1667, 0.3333, 0.111], ["Ga", 0.3333, 0.6667, 0.111], ["Ga", 0.3333, 0.1667, 0.111], ["Ga", 0.5, 0.5, 0.111], ["Ga", 0.6667, 0.8333, 0.111], ["Ga", 0.5, 0.0, 0.111], ["Ga", 0.6667, 0.3333, 0.111], ["Ga", 0.8333, 0.6667, 0.111], ["Ga", 0.8333, 0.1667, 0.111], ["N", 0.1667, 0.6667, 0.1247], ["N", 0.3333, 1.0, 0.1247], ["N", 0.1667, 0.1667, 0.1247], ["N", 0.3333, 0.5, 0.1247], ["N", 0.5, 0.8333, 0.1247], ["N", 0.5, 0.3333, 0.1247], ["N", 0.6667, 0.6667, 0.1247], ["N", 0.8333, 1.0, 0.1247], ["N", 0.6667, 0.1667, 0.1247], ["N", 0.8333, 0.5, 0.1247], ["N", 0.0, 0.8333, 0.1247], ["N", 1.0, 0.3333, 0.1247], ["Ga", 0.1667, 0.6667, 0.1665], ["Ga", 0.3333, 1.0, 0.1665], ["Ga", 0.1667, 0.1667, 0.1665], ["Ga", 0.3333, 0.5, 0.1665], ["Ga", 0.5, 0.8333, 0.1665], ["Ga", 0.5, 0.3333, 0.1665], ["Ga", 0.6667, 0.6667, 0.1665], ["Ga", 0.8333, 1.0, 0.1665], ["Ga", 0.6667, 0.1667, 0.1665], ["Ga", 0.8333, 0.5, 0.1665], ["Ga", 0.0, 0.8333, 0.1665], ["Ga", 1.0, 0.3333, 0.1665], ["N", 0.0, 0.5, 0.1802], ["N", 0.1667, 0.8333, 0.1802], ["N", 0.0, 0.0, 0.1802], ["N", 0.1667, 0.3333, 0.1802], ["N", 0.3333, 0.6667, 0.1802], ["N", 0.3333, 0.1667, 0.1802], ["N", 0.5, 0.5, 0.1802], ["N", 0.6667, 0.8333, 0.1802], ["N", 0.5, 0.0, 0.1802], ["N", 0.6667, 0.3333, 0.1802], ["N", 0.8333, 0.6667, 0.1802], ["N", 0.8333, 0.1667, 0.1802], ["Ga", 0.0, 0.5, 0.222], ["Ga", 0.1667, 0.8333, 0.222], ["Ga", 0.0, 0.0, 0.222], ["Ga", 0.1667, 0.3333, 0.222], ["Ga", 0.3333, 0.6667, 0.222], ["Ga", 0.3333, 0.1667, 0.222], ["Ga", 0.5, 0.5, 0.222], ["Ga", 0.6667, 0.8333, 0.222], ["Ga", 0.5, 0.0, 0.222], ["Ga", 0.6667, 0.3333, 0.222], ["Ga", 0.8333, 0.6667, 0.222], ["Ga", 0.8333, 0.1667, 0.222], ["N", 0.1667, 0.6667, 0.2357], ["N", 0.3333, 1.0, 0.2357], ["N", 0.1667, 0.1667, 0.2357], ["N", 0.3333, 0.5, 0.2357], ["N", 0.5, 0.8333, 0.2357], ["N", 0.5, 0.3333, 0.2357], ["N", 0.6667, 0.6667, 0.2357], ["N", 0.8333, 1.0, 0.2357], ["N", 0.6667, 0.1667, 0.2357], ["N", 0.8333, 0.5, 0.2357], ["N", 0.0, 0.8333, 0.2357], ["N", 1.0, 0.3333, 0.2357], ["H", 0.3333, 1.0, 0.2575], ["H", 0.1667, 0.1667, 0.2575], ["H", 0.3333, 0.5, 0.2575], ["H", 0.5, 0.8333, 0.2575], ["H", 0.6667, 0.6667, 0.2575], ["H", 0.6667, 0.1667, 0.2575], ["H", 0.8333, 0.5, 0.2575], ["H", 0.0, 0.8333, 0.2575], ["H", 1.0, 0.3333, 0.2575], ["Si", 0.2277, 0.2338, 0.6566], ["O", 0.8984, 0.2688, 0.8809], ["Si", 0.6698, 0.7698, 0.8669], ["O", 0.7849, 0.4237, 0.8596], ["Hf", 0.516, 0.8056, 0.6688], ["N", 0.0968, 0.8227, 0.7624], ["O", 0.3294, 0.3412, 0.6821], ["Hf", 0.8175, 0.7957, 0.7152], ["O", 0.5097, 0.9455, 0.8817], ["O", 0.3186, 0.1839, 0.9627], ["O", 0.9708, 0.955, 0.7334], ["O", 0.2348, 0.0892, 0.7413], ["Si", 0.1995, 0.7225, 0.9425], ["Si", 0.5224, 0.0675, 0.8575], ["Si", 0.7315, 0.4892, 0.7256], ["Si", 0.4671, 0.7963, 0.8645], ["Si", 0.4468, 0.2673, 0.8896], ["O", 0.4908, 0.3736, 0.8629], ["Hf", 0.6601, 0.4741, 0.8401], ["O", 0.9868, 0.356, 0.9315], ["O", 0.6086, 0.482, 0.7463], ["O", 0.9662, 0.8249, 0.9219], ["O", 0.0191, 0.0272, 0.9606], ["O", 0.7622, 0.8896, 0.7934], ["O", 0.5099, 0.0395, 0.9621], ["O", 0.973, 0.1195, 0.9164], ["O", 0.9586, 0.8229, 0.6801], ["O", 0.6309, 0.8538, 0.9388], ["O", 0.5047, 0.8591, 0.7076], ["N", 0.8783, 0.6524, 0.7224], ["O", 0.6253, 0.4116, 0.8008], ["O", 0.169, 0.8812, 0.8436], ["Si", 0.8966, 0.3838, 0.7571], ["O", 0.2904, 0.7065, 0.7437], ["Si", 0.9984, 0.8005, 0.8412], ["O", 0.361, 0.5993, 0.6826], ["N", 0.116, 0.3929, 0.6861], ["O", 0.1375, 0.3892, 0.793], ["Si", 0.4347, 0.8567, 0.7381], ["O", 0.97, 0.4997, 0.6968], ["Hf", 0.1721, 0.5923, 0.6674], ["N", 0.6923, 0.4729, 0.6898], ["O", 0.6796, 0.1658, 0.8475], ["Hf", 0.8507, 0.9045, 0.9323], ["O", 0.662, 0.7305, 0.681], ["O", 0.4925, 0.6658, 0.7864], ["O", 0.9423, 0.9568, 0.6339], ["O", 0.1618, 0.3257, 0.9632], ["O", 0.3904, 0.3804, 0.7816], ["O", 0.1666, 0.3064, 0.6366], ["Si", 0.8302, 0.3079, 0.8549], ["Si", 0.09, 0.9709, 0.7556], ["O", 0.823, 0.5519, 0.9162], ["Si", 0.5269, 0.3726, 0.7724], ["O", 0.7864, 0.7896, 0.9705], ["O", 0.8076, 0.2292, 0.686], ["N", 0.6396, 0.2647, 0.6433], ["Hf", 0.8934, 0.6103, 0.6734], ["Si", 0.6678, 0.4721, 0.9303], ["O", 0.4283, 0.9762, 0.8308], ["O", 0.7622, 0.3735, 0.7407], ["O", 0.2072, 0.7386, 0.8039], ["O", 0.7418, 0.1302, 0.9237], ["Si", 0.7225, 0.1746, 0.6552], ["Hf", 0.1816, 0.1807, 0.938], ["O", 0.953, 0.6886, 0.8144], ["O", 0.0484, 0.0168, 0.7856], ["O", 0.6059, 0.0058, 0.6555], ["Si", 0.8995, 0.2156, 0.9124], ["O", 0.0105, 0.5508, 0.6406], ["Si", 0.0567, 0.6958, 0.7875], ["O", 0.3398, 0.7233, 0.6397], ["Hf", 0.5233, 0.3173, 0.6701], ["Hf", 0.4692, 0.6416, 0.9303], ["O", 0.8593, 0.2735, 0.7829], ["Si", 0.1437, 0.4411, 0.9437], ["Si", 0.3927, 0.1207, 0.7348], ["O", 0.3064, 0.4524, 0.7313], ["O", 0.5963, 0.5686, 0.9253], ["Si", 0.2753, 0.8325, 0.8316], ["N", 0.0065, 0.5529, 0.7666], ["O", 0.7753, 0.8601, 0.8911], ["O", 0.3467, 0.2127, 0.6392], ["O", 0.1455, 0.8901, 0.6383], ["O", 0.1295, 0.0854, 0.6716], ["O", 0.2951, 0.219, 0.9027], ["O", 0.9501, 0.7174, 0.8714], ["Si", 0.6627, 0.6587, 0.6496], ["O", 0.6058, 0.8423, 0.845], ["O", 0.8489, 0.1994, 0.6345], ["Si", 0.6236, 0.8054, 0.7727], ["O", 0.6921, 0.6593, 0.8499], ["O", 0.4534, 0.1919, 0.7038], ["O", 0.271, 0.4882, 0.9216], ["O", 0.361, 0.7731, 0.931], ["O", 0.5285, 0.501, 0.6417], ["O", 0.9529, 0.3661, 0.8318], ["Si", 0.9598, 0.6943, 0.9054], ["Si", 0.0449, 0.9353, 0.6549], ["N", 0.1553, 0.574, 0.9642], ["O", 0.1904, 0.8354, 0.9622], ["O", 0.9434, 0.1359, 0.8159], ["O", 0.9386, 0.9055, 0.8347], ["O", 0.1689, 0.7381, 0.6901], ["O", 0.6175, 0.7654, 0.6333], ["O", 0.5031, 0.6966, 0.8848], ["O", 0.4491, 0.1308, 0.877], ["O", 0.4604, 0.6142, 0.9723], ["O", 0.6787, 0.7673, 0.7442], ["Hf", 0.0948, 0.6901, 0.7308], ["O", 0.9648, 0.3242, 0.7338], ["Si", 0.9572, 0.3444, 0.6997], ["Si", 0.2787, 0.4442, 0.6978], ["Si", 0.9187, 0.9846, 0.8062], ["O", 0.4854, 0.2183, 0.7613], ["O", 0.5522, 0.8982, 0.7632], ["O", 0.6784, 0.4459, 0.964], ["Si", 0.9813, 0.2906, 0.8048], ["Hf", 0.551, 0.9734, 0.9286], ["O", 0.3881, 0.9735, 0.7371], ["Hf", 0.3168, 0.5017, 0.7715], ["N", 0.802, 0.6495, 0.6388], ["O", 0.5693, 0.3255, 0.9139], ["O", 0.0987, 0.6856, 0.9144], ["O", 0.3118, 0.7345, 0.8528]]}, "structure_after_r2scan": {"lattice_angstrom": [[9.567, 5.524, 0.0], [-9.567, 5.524, 0.0], [0.0, 0.0, 46.799]], "sites_fractional": [["Ga", 0.998, 0.5003, 0.601], ["Ga", 0.1604, 0.8359, 0.6016], ["Ga", 0.9914, 0.9908, 0.5971], ["Ga", 0.1666, 0.3286, 0.5986], ["Ga", 0.333, 0.67, 0.601], ["Ga", 0.3341, 0.1674, 0.6], ["Ga", 0.5021, 0.4956, 0.6007], ["Ga", 0.6668, 0.8272, 0.5969], ["Ga", 0.505, 0.0014, 0.5968], ["Ga", 0.6649, 0.321, 0.6041], ["Ga", 0.8311, 0.6597, 0.5998], ["Ga", 0.8376, 0.1663, 0.5972], ["N", 0.1663, 0.6702, 0.5873], ["N", 0.335, 0.9995, 0.5877], ["N", 0.1645, 0.1597, 0.5854], ["N", 0.3362, 0.5019, 0.5875], ["N", 0.4994, 0.8327, 0.5859], ["N", 0.5031, 0.3305, 0.5868], ["N", 0.6652, 0.6597, 0.5843], ["N", 0.8286, 0.9964, 0.5841], ["N", 0.668, 0.1642, 0.5847], ["N", 0.8285, 0.4894, 0.5869], ["N", 0.9958, 0.8257, 0.5843], ["N", 0.0054, 0.3379, 0.5856], ["Ga", 0.1661, 0.6673, 0.5452], ["Ga", 0.3326, 0.9997, 0.5446], ["Ga", 0.1665, 0.1657, 0.544], ["Ga", 0.3347, 0.5009, 0.545], ["Ga", 0.4996, 0.8328, 0.5438], ["Ga", 0.5018, 0.3337, 0.5451], ["Ga", 0.6669, 0.6648, 0.5437], ["Ga", 0.8327, 0.9996, 0.5432], ["Ga", 0.6671, 0.1678, 0.5436], ["Ga", 0.8321, 0.4979, 0.5452], ["Ga", 0.9991, 0.8314, 0.5438], ["Ga", 0.0014, 0.3353, 0.5442], ["N", 0.0, 0.5, 0.5304], ["N", 0.1667, 0.8333, 0.5304], ["N", 0.0, 0.0, 0.5304], ["N", 0.1667, 0.3333, 0.5304], ["N", 0.3333, 0.6667, 0.5304], ["N", 0.3333, 0.1667, 0.5304], ["N", 0.5, 0.5, 0.5304], ["N", 0.6667, 0.8333, 0.5304], ["N", 0.5, 0.0, 0.5304], ["N", 0.6667, 0.3333, 0.5304], ["N", 0.8333, 0.6667, 0.5304], ["N", 0.8333, 0.1667, 0.5304], ["Ga", 0.0, 0.5, 0.4885], ["Ga", 0.1667, 0.8333, 0.4885], ["Ga", 0.0, 0.0, 0.4885], ["Ga", 0.1667, 0.3333, 0.4885], ["Ga", 0.3333, 0.6667, 0.4885], ["Ga", 0.3333, 0.1667, 0.4885], ["Ga", 0.5, 0.5, 0.4885], ["Ga", 0.6667, 0.8333, 0.4885], ["Ga", 0.5, 0.0, 0.4885], ["Ga", 0.6667, 0.3333, 0.4885], ["Ga", 0.8333, 0.6667, 0.4885], ["Ga", 0.8333, 0.1667, 0.4885], ["N", 0.1667, 0.6667, 0.4749], ["N", 0.3333, 1.0, 0.4749], ["N", 0.1667, 0.1667, 0.4749], ["N", 0.3333, 0.5, 0.4749], ["N", 0.5, 0.8333, 0.4749], ["N", 0.5, 0.3333, 0.4749], ["N", 0.6667, 0.6667, 0.4749], ["N", 0.8333, 1.0, 0.4749], ["N", 0.6667, 0.1667, 0.4749], ["N", 0.8333, 0.5, 0.4749], ["N", 0.0, 0.8333, 0.4749], ["N", 1.0, 0.3333, 0.4749], ["Ga", 0.1667, 0.6667, 0.433], ["Ga", 0.3333, 1.0, 0.433], ["Ga", 0.1667, 0.1667, 0.433], ["Ga", 0.3333, 0.5, 0.433], ["Ga", 0.5, 0.8333, 0.433], ["Ga", 0.5, 0.3333, 0.433], ["Ga", 0.6667, 0.6667, 0.433], ["Ga", 0.8333, 1.0, 0.433], ["Ga", 0.6667, 0.1667, 0.433], ["Ga", 0.8333, 0.5, 0.433], ["Ga", 0.0, 0.8333, 0.433], ["Ga", 1.0, 0.3333, 0.433], ["N", 0.0, 0.5, 0.4194], ["N", 0.1667, 0.8333, 0.4194], ["N", 0.0, 0.0, 0.4194], ["N", 0.1667, 0.3333, 0.4194], ["N", 0.3333, 0.6667, 0.4194], ["N", 0.3333, 0.1667, 0.4194], ["N", 0.5, 0.5, 0.4194], ["N", 0.6667, 0.8333, 0.4194], ["N", 0.5, 0.0, 0.4194], ["N", 0.6667, 0.3333, 0.4194], ["N", 0.8333, 0.6667, 0.4194], ["N", 0.8333, 0.1667, 0.4194], ["Ga", 0.0, 0.5, 0.3775], ["Ga", 0.1667, 0.8333, 0.3775], ["Ga", 0.0, 0.0, 0.3775], ["Ga", 0.1667, 0.3333, 0.3775], ["Ga", 0.3333, 0.6667, 0.3775], ["Ga", 0.3333, 0.1667, 0.3775], ["Ga", 0.5, 0.5, 0.3775], ["Ga", 0.6667, 0.8333, 0.3775], ["Ga", 0.5, 0.0, 0.3775], ["Ga", 0.6667, 0.3333, 0.3775], ["Ga", 0.8333, 0.6667, 0.3775], ["Ga", 0.8333, 0.1667, 0.3775], ["N", 0.1667, 0.6667, 0.3639], ["N", 0.3333, 1.0, 0.3639], ["N", 0.1667, 0.1667, 0.3639], ["N", 0.3333, 0.5, 0.3639], ["N", 0.5, 0.8333, 0.3639], ["N", 0.5, 0.3333, 0.3639], ["N", 0.6667, 0.6667, 0.3639], ["N", 0.8333, 1.0, 0.3639], ["N", 0.6667, 0.1667, 0.3639], ["N", 0.8333, 0.5, 0.3639], ["N", 0.0, 0.8333, 0.3639], ["N", 1.0, 0.3333, 0.3639], ["H", 0.3333, 1.0, 0.3421], ["H", 0.1667, 0.1667, 0.3421], ["H", 0.3333, 0.5, 0.3421], ["H", 0.5, 0.8333, 0.3421], ["H", 0.6667, 0.6667, 0.3421], ["H", 0.6667, 0.1667, 0.3421], ["H", 0.8333, 0.5, 0.3421], ["H", 0.0, 0.8333, 0.3421], ["H", 1.0, 0.3333, 0.3421], ["Ga", 0.0195, 0.5172, 0.9986], ["Ga", 0.1742, 0.8378, 0.0001], ["Ga", 0.0025, 0.0002, 0.9973], ["Ga", 0.1597, 0.325, 0.0044], ["Ga", 0.3334, 0.6541, 0.9986], ["Ga", 0.3346, 0.1722, 0.9997], ["Ga", 0.4893, 0.5049, 0.002], ["Ga", 0.672, 0.8227, 0.9981], ["Ga", 0.5, 0.0019, 0.999], ["Ga", 0.6703, 0.3492, 0.9978], ["Ga", 0.8299, 0.6828, 0.999], ["Ga", 0.8311, 0.1697, 0.006], ["N", 0.1788, 0.6763, 0.0153], ["N", 0.3379, 0.007, 0.0134], ["N", 0.1634, 0.1614, 0.015], ["N", 0.3197, 0.4904, 0.0171], ["N", 0.5043, 0.8323, 0.0108], ["N", 0.5015, 0.3408, 0.0131], ["N", 0.6602, 0.6596, 0.0163], ["N", 0.834, 0.0027, 0.0124], ["N", 0.6661, 0.1761, 0.0123], ["N", 0.8452, 0.5148, 0.0105], ["N", 0.0051, 0.8376, 0.0127], ["N", 0.9964, 0.3393, 0.014], ["Ga", 0.1687, 0.6683, 0.0558], ["Ga", 0.3334, 0.0008, 0.0551], ["Ga", 0.1663, 0.1649, 0.0559], ["Ga", 0.3323, 0.4999, 0.0572], ["Ga", 0.5004, 0.8324, 0.054], ["Ga", 0.5, 0.3345, 0.055], ["Ga", 0.6661, 0.6656, 0.0566], ["Ga", 0.8338, 0.9985, 0.0553], ["Ga", 0.6646, 0.1681, 0.0554], ["Ga", 0.8358, 0.5031, 0.0539], ["Ga", 0.001, 0.8339, 0.0547], ["Ga", 0.0007, 0.336, 0.0563], ["N", 0.0, 0.5, 0.0692], ["N", 0.1667, 0.8333, 0.0692], ["N", 0.0, 0.0, 0.0692], ["N", 0.1667, 0.3333, 0.0692], ["N", 0.3333, 0.6667, 0.0692], ["N", 0.3333, 0.1667, 0.0692], ["N", 0.5, 0.5, 0.0692], ["N", 0.6667, 0.8333, 0.0692], ["N", 0.5, 0.0, 0.0692], ["N", 0.6667, 0.3333, 0.0692], ["N", 0.8333, 0.6667, 0.0692], ["N", 0.8333, 0.1667, 0.0692], ["Ga", 0.0, 0.5, 0.111], ["Ga", 0.1667, 0.8333, 0.111], ["Ga", 0.0, 0.0, 0.111], ["Ga", 0.1667, 0.3333, 0.111], ["Ga", 0.3333, 0.6667, 0.111], ["Ga", 0.3333, 0.1667, 0.111], ["Ga", 0.5, 0.5, 0.111], ["Ga", 0.6667, 0.8333, 0.111], ["Ga", 0.5, 0.0, 0.111], ["Ga", 0.6667, 0.3333, 0.111], ["Ga", 0.8333, 0.6667, 0.111], ["Ga", 0.8333, 0.1667, 0.111], ["N", 0.1667, 0.6667, 0.1247], ["N", 0.3333, 1.0, 0.1247], ["N", 0.1667, 0.1667, 0.1247], ["N", 0.3333, 0.5, 0.1247], ["N", 0.5, 0.8333, 0.1247], ["N", 0.5, 0.3333, 0.1247], ["N", 0.6667, 0.6667, 0.1247], ["N", 0.8333, 1.0, 0.1247], ["N", 0.6667, 0.1667, 0.1247], ["N", 0.8333, 0.5, 0.1247], ["N", 0.0, 0.8333, 0.1247], ["N", 1.0, 0.3333, 0.1247], ["Ga", 0.1667, 0.6667, 0.1665], ["Ga", 0.3333, 1.0, 0.1665], ["Ga", 0.1667, 0.1667, 0.1665], ["Ga", 0.3333, 0.5, 0.1665], ["Ga", 0.5, 0.8333, 0.1665], ["Ga", 0.5, 0.3333, 0.1665], ["Ga", 0.6667, 0.6667, 0.1665], ["Ga", 0.8333, 1.0, 0.1665], ["Ga", 0.6667, 0.1667, 0.1665], ["Ga", 0.8333, 0.5, 0.1665], ["Ga", 0.0, 0.8333, 0.1665], ["Ga", 1.0, 0.3333, 0.1665], ["N", 0.0, 0.5, 0.1802], ["N", 0.1667, 0.8333, 0.1802], ["N", 0.0, 0.0, 0.1802], ["N", 0.1667, 0.3333, 0.1802], ["N", 0.3333, 0.6667, 0.1802], ["N", 0.3333, 0.1667, 0.1802], ["N", 0.5, 0.5, 0.1802], ["N", 0.6667, 0.8333, 0.1802], ["N", 0.5, 0.0, 0.1802], ["N", 0.6667, 0.3333, 0.1802], ["N", 0.8333, 0.6667, 0.1802], ["N", 0.8333, 0.1667, 0.1802], ["Ga", 0.0, 0.5, 0.222], ["Ga", 0.1667, 0.8333, 0.222], ["Ga", 0.0, 0.0, 0.222], ["Ga", 0.1667, 0.3333, 0.222], ["Ga", 0.3333, 0.6667, 0.222], ["Ga", 0.3333, 0.1667, 0.222], ["Ga", 0.5, 0.5, 0.222], ["Ga", 0.6667, 0.8333, 0.222], ["Ga", 0.5, 0.0, 0.222], ["Ga", 0.6667, 0.3333, 0.222], ["Ga", 0.8333, 0.6667, 0.222], ["Ga", 0.8333, 0.1667, 0.222], ["N", 0.1667, 0.6667, 0.2357], ["N", 0.3333, 1.0, 0.2357], ["N", 0.1667, 0.1667, 0.2357], ["N", 0.3333, 0.5, 0.2357], ["N", 0.5, 0.8333, 0.2357], ["N", 0.5, 0.3333, 0.2357], ["N", 0.6667, 0.6667, 0.2357], ["N", 0.8333, 1.0, 0.2357], ["N", 0.6667, 0.1667, 0.2357], ["N", 0.8333, 0.5, 0.2357], ["N", 0.0, 0.8333, 0.2357], ["N", 1.0, 0.3333, 0.2357], ["H", 0.3333, 1.0, 0.2575], ["H", 0.1667, 0.1667, 0.2575], ["H", 0.3333, 0.5, 0.2575], ["H", 0.5, 0.8333, 0.2575], ["H", 0.6667, 0.6667, 0.2575], ["H", 0.6667, 0.1667, 0.2575], ["H", 0.8333, 0.5, 0.2575], ["H", 0.0, 0.8333, 0.2575], ["H", 1.0, 0.3333, 0.2575], ["Si", 0.2291, 0.2314, 0.6568], ["O", 0.8233, 0.2135, 0.8852], ["Si", 0.6693, 0.7626, 0.8665], ["O", 0.7781, 0.4048, 0.8578], ["Hf", 0.5101, 0.7879, 0.6687], ["N", 0.0969, 0.8063, 0.7632], ["O", 0.3312, 0.3333, 0.683], ["Hf", 0.8159, 0.7814, 0.7157], ["O", 0.5098, 0.9364, 0.8811], ["O", 0.3239, 0.2067, 0.9623], ["O", 0.967, 0.9375, 0.7349], ["O", 0.2317, 0.0715, 0.7411], ["Si", 0.1944, 0.7121, 0.9415], ["Si", 0.5135, 0.0477, 0.8542], ["Si", 0.73, 0.475, 0.7253], ["Si", 0.4619, 0.7816, 0.8648], ["Si", 0.444, 0.2486, 0.8861], ["O", 0.4922, 0.365, 0.8614], ["Hf", 0.6623, 0.4665, 0.8386], ["O", 0.9771, 0.346, 0.9279], ["O", 0.6028, 0.467, 0.745], ["O", 0.9414, 0.8014, 0.9221], ["O", 0.0271, 0.028, 0.9581], ["O", 0.7616, 0.8735, 0.7937], ["O", 0.5108, 0.0172, 0.9604], ["O", 0.9931, 0.1234, 0.9116], ["O", 0.9567, 0.8166, 0.6805], ["O", 0.6164, 0.8148, 0.9376], ["O", 0.5057, 0.8482, 0.7073], ["N", 0.8773, 0.6389, 0.7226], ["O", 0.6267, 0.4045, 0.7996], ["O", 0.1639, 0.8596, 0.8434], ["Si", 0.8908, 0.3665, 0.7582], ["O", 0.2921, 0.6949, 0.7436], ["Si", 0.9939, 0.7833, 0.8409], ["O", 0.3522, 0.5837, 0.6845], ["N", 0.1087, 0.3696, 0.6881], ["O", 0.137, 0.3792, 0.7958], ["Si", 0.4365, 0.845, 0.738], ["O", 0.9628, 0.4764, 0.6971], ["Hf", 0.1624, 0.5667, 0.6679], ["N", 0.6952, 0.4594, 0.6894], ["O", 0.6664, 0.1478, 0.8423], ["Hf", 0.8482, 0.9059, 0.9314], ["O", 0.6577, 0.7158, 0.6816], ["O", 0.4902, 0.6555, 0.7874], ["O", 0.9398, 0.9497, 0.634], ["O", 0.1251, 0.3044, 0.9653], ["O", 0.39, 0.372, 0.782], ["O", 0.1764, 0.314, 0.637], ["Si", 0.8114, 0.2799, 0.8551], ["Si", 0.0892, 0.9541, 0.7563], ["O", 0.8128, 0.5305, 0.9143], ["Si", 0.5238, 0.3616, 0.7717], ["O", 0.7904, 0.7949, 0.9711], ["O", 0.7984, 0.2057, 0.6865], ["N", 0.6343, 0.2491, 0.643], ["Hf", 0.8985, 0.6022, 0.6734], ["Si", 0.6597, 0.436, 0.9285], ["O", 0.4205, 0.9423, 0.8291], ["O", 0.7578, 0.3605, 0.7421], ["O", 0.1957, 0.706, 0.8051], ["O", 0.7663, 0.0767, 0.9329], ["Si", 0.7166, 0.1578, 0.655], ["Hf", 0.1882, 0.195, 0.9354], ["O", 0.9454, 0.669, 0.8145], ["O", 0.0511, 0.001, 0.7865], ["O", 0.5965, 0.9886, 0.6537], ["Si", 0.8933, 0.1925, 0.913], ["O", 0.0071, 0.5343, 0.6405], ["Si", 0.0511, 0.6757, 0.7876], ["O", 0.3327, 0.7011, 0.6405], ["Hf", 0.5233, 0.3061, 0.6705], ["Hf", 0.4606, 0.6089, 0.9295], ["O", 0.8602, 0.271, 0.7867], ["Si", 0.1255, 0.423, 0.9442], ["Si", 0.3912, 0.1075, 0.7349], ["O", 0.2997, 0.4362, 0.7331], ["O", 0.5756, 0.5235, 0.9268], ["Si", 0.2652, 0.804, 0.8319], ["N", 0.0055, 0.5363, 0.7661], ["O", 0.7725, 0.8625, 0.8902], ["O", 0.3454, 0.2075, 0.6391], ["O", 0.1415, 0.8821, 0.6386], ["O", 0.1274, 0.0819, 0.6711], ["O", 0.298, 0.206, 0.9013], ["O", 0.943, 0.7013, 0.8711], ["Si", 0.6636, 0.6491, 0.65], ["O", 0.5972, 0.8255, 0.8446], ["O", 0.8456, 0.1853, 0.6349], ["Si", 0.6224, 0.7916, 0.7729], ["O", 0.6906, 0.6482, 0.8513], ["O", 0.4525, 0.1806, 0.7041], ["O", 0.2565, 0.4429, 0.9242], ["O", 0.3533, 0.7527, 0.9299], ["O", 0.5292, 0.4928, 0.6416], ["O", 0.954, 0.3331, 0.8379], ["Si", 0.9472, 0.6781, 0.9051], ["Si", 0.0425, 0.9292, 0.6554], ["N", 0.1439, 0.5625, 0.963], ["O", 0.1932, 0.8291, 0.9615], ["O", 0.9423, 0.1189, 0.8157], ["O", 0.9358, 0.8892, 0.8348], ["O", 0.1474, 0.7136, 0.6889], ["O", 0.6191, 0.7572, 0.6338], ["O", 0.5009, 0.6846, 0.8856], ["O", 0.433, 0.1114, 0.8708], ["O", 0.4493, 0.6003, 0.9719], ["O", 0.6753, 0.7497, 0.7446], ["Hf", 0.093, 0.6746, 0.731], ["O", 0.9474, 0.2951, 0.7352], ["Si", 0.9474, 0.3204, 0.701], ["Si", 0.2731, 0.4282, 0.6996], ["Si", 0.9186, 0.9689, 0.8061], ["O", 0.4801, 0.2052, 0.7617], ["O", 0.5548, 0.8873, 0.7629], ["O", 0.6786, 0.4005, 0.9608], ["Si", 0.9815, 0.277, 0.8075], ["Hf", 0.5515, 0.9456, 0.9278], ["O", 0.3891, 0.9613, 0.7369], ["Hf", 0.3131, 0.4911, 0.7729], ["N", 0.8044, 0.6417, 0.6393], ["O", 0.5685, 0.2942, 0.91], ["O", 0.0902, 0.6772, 0.9143], ["O", 0.3029, 0.713, 0.8551]]}, "definitions": "The barrier for holes is the channel's valence edge less the insulator's, and that for electrons is the insulator's conduction edge less the channel's. By our own rule, the glass's valence edge passes over one filled level for every 20 anions, which in oxides usually puts it 0.2 to 0.7 eV under the highest, and with nitrogen can put it further. Its conduction edge passes over up to as many empty levels that are spread over fewer than ten atoms.", "run_times": ["r²SCAN and HSE06 on the channel's crystal (4 atoms): 11 s on 16 vCPUs (Intel Xeon).", "melt, quench and vibrations of the glass with PET-MAD, 6 runs (116 atoms): 943 to 2,788 s each on 4 vCPUs (AMD EPYC, Intel Xeon).", "r²SCAN relaxation of the glass in the DFT code, 6 runs (116 atoms): 164 to 532 s each on 16 vCPUs (AMD EPYC, Intel Xeon).", "levels of the glass in the DFT code, once with HSE06 and twice with dielectric-dependent PBE0, 6 runs (116 atoms): 365 to 622 s each on 16 vCPUs (AMD EPYC, Intel Xeon).", "melt and quench of the insulator on the channel with PET-MAD, 10 runs (293 atoms): 816 to 1,824 s each on 16 vCPUs (AMD EPYC, Intel Xeon).", "r²SCAN relaxation of the stack in the DFT code, 10 runs (383 atoms): 462 to 1,471 s each on 16 vCPUs (Intel Xeon)."]}